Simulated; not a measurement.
{"formula": "Sr2Au3AlSn4", "space_group": "P-4m2", "property": "Mössbauer parameters", "of": {"nucleus": "119Sn"}, "method": {"name": "r²SCAN", "program": "dft", "known_error": "In our tests its isomer shifts missed 27 measured ones by 0.12 mm/s on average, and its splittings were typically a quarter off, and too large for tin(II)."}, "notes": ["The parameters are for atoms at rest. Velocities are for the γ ray of 23.87 keV. The splitting has the sign of eQVzz, for the excited level's tabulated quadrupole moment Q of −132 mb (Stone, IAEA, INDC(NDS)-0833, 2021). A site's number counts its element's sites in the structure's order.", "The isomer shift is against CaSnO₃ or SnO₂, from the density at the nucleus by a straight line that is fitted to the measured shifts of 27 sites. How well it ranks similar crystals hasn't been tested.", "Spin–orbit coupling is left out, which can move the gradients at and beside Au and Sn. In our tests it moved some heavy elements' by next to nothing, and Bi's in Bi₂Se₃ by over half.", "The remaining notes are on the crystal's structure and ground state.", "r²SCAN puts grey tin, the reference for Sn, about 0.1 eV per atom too far below white tin, the metal (against the real difference in Mehl et al., arXiv:2010.07168). So a metal's formation energy can be about 0.1 eV too high for each Sn atom, as our fit to measured intermetallics also finds, with a wide scatter. That changes its energy above the hull only where elemental Sn is a competing phase."], "values": {"sites": {"Sn1": {"isomer_shift_mm_per_s": 2.17, "quadrupole_splitting_mm_per_s": 1.17, "Vzz_1e21_V_per_m2": -14.1, "asymmetry": 0, "Vzz_axis": "along c"}, "Sn2": {"isomer_shift_mm_per_s": 2.15, "quadrupole_splitting_mm_per_s": 1.24, "Vzz_1e21_V_per_m2": -15.0, "asymmetry": 0, "Vzz_axis": "along c"}, "Sn3": {"isomer_shift_mm_per_s": 1.75, "quadrupole_splitting_mm_per_s": 0.4, "Vzz_1e21_V_per_m2": -4.43, "asymmetry": 0.78, "Vzz_axis": "along c (towards a neighbouring Au)"}}, "mean_isomer_shift_mm_per_s": 1.96}, "structure": {"cell": {"a": 4.549, "c": 12.016}, "sites": [["Sr", "2g", 0, 0.5, 0.2499], ["Au", "1a", 0, 0, 0], ["Au", "2g", 0, 0.5, 0.6422], ["Al", "1b", 0.5, 0.5, 0], ["Sn", "1c", 0.5, 0.5, 0.5], ["Sn", "1d", 0, 0, 0.5], ["Sn", "2g", 0, 0.5, 0.8652]], "relaxed_in": "r²SCAN", "starting_structure": "a calculated one from the Alexandria database"}, "ground_state": {"method": "r²SCAN", "program": "dft", "energy_above_hull_meV_per_atom": 41, "magnetic_order": "none"}, "notes_on_the_results": {"notes": ["By Löwdin's projections, Sn1's valence shell holds 1.51 s and 2.80 p electrons, of which the p orbital along the axis of Vzz holds 1.11 electrons, and the two across it 0.85 each on average; Sn2's valence shell holds 1.51 s and 2.81 p electrons, of which the p orbital along the axis of Vzz holds 1.12 electrons, and the two across it 0.84 each on average; Sn3's valence shell holds 1.32 s and 3.07 p electrons, of which the p orbital along the axis of Vzz holds 1.06 electrons, and the two across it 1.01 each on average. These counts move charge from anions to cations, so they compare only between sites with like neighbours, and to about 0.03 electron. In our tests such counts followed large changes of a gradient, but not always those of about 10%. In a few test crystals an s electron was worth about +3.6 mm/s of shift, and a p electron −0.4."]}, "run_times": {"this_property": ["r²SCAN single point with electric field gradients, 2 runs (10 atoms): 21 s (768 k-points) and 26 s (1,620 k-points) on 16 vCPUs (AMD EPYC).", "r²SCAN single point (10 atoms, 384 k-points): 46 s on 4 vCPUs (AMD EPYC).", "Together these used 16 vCPU-minutes."]}}